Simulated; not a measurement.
{"formula": "Mg3Ru2RhSn3", "space_group": "P-62m", "property": "electric field gradients and quadrupole couplings", "method": {"name": "r²SCAN", "program": "dft", "known_error": "In our tests on 74 crystals, 83 quadrupole couplings of various elements lay typically 10% from the measured ones, and within 25% four times in five, though small ones can be far off."}, "notes": ["The gradients are for atoms at rest. Vzz is the tensor's principal value of largest size. A coupling is the size of eQVzz/h, for the isotope's tabulated quadrupole moment Q (Stone, IAEA, INDC(NDS)-0833, 2021).", "Spin–orbit coupling is left out, which can move the gradients at and beside Sn. In our tests it moved some heavy elements' by next to nothing, and Bi's in Bi₂Se₃ by over half."], "caution": "Some of these results are doubtful; see the notes after them.", "values": {"sites": {"Mg": {"Vzz_1e21_V_per_m2": -1.29, "asymmetry": 0.48, "Vzz_axis": "at right angles to c", "isotope": "25Mg", "quadrupole_coupling_size_MHz": 6.22, "highest_NQR_line_MHz": 1.79}, "Ru": {"Vzz_1e21_V_per_m2": 5.29, "asymmetry": 0.0, "isotope": "101Ru", "quadrupole_coupling_size_MHz": 58.9, "highest_NQR_line_MHz": 17.7}, "Rh": {"Vzz_1e21_V_per_m2": 7.35, "asymmetry": 0.0}, "Sn": {"Vzz_1e21_V_per_m2": 11.2, "asymmetry": 0.15}}}, "structure": {"cell": {"a": 7.465, "c": 3.258}, "sites": [["Mg", "3f", 0.2728, 0, 0], ["Ru", "2c", "1/3", "2/3", 0], ["Rh", "1b", 0, 0, 0.5], ["Sn", "3g", 0.6202, 0, 0.5]], "relaxed_in": "r²SCAN", "starting_structure": "a calculated one from the Alexandria database"}, "ground_state": {"method": "r²SCAN", "program": "dft", "energy_above_hull_meV_per_atom": 105, "magnetic_order": "none"}, "notes_on_the_results": {"notes": ["At Ru, Rh and Sn, a coarser mesh of k-points may change the gradient by up to a quarter, or by 0.04 × 10²¹ V/m² where it is small."]}, "run_times": {"this_property": ["r²SCAN single point with electric field gradients (9 atoms, 3,025 k-points): 22 s on 16 vCPUs (AMD EPYC).", "r²SCAN single point with electric field gradients (9 atoms, 1,620 k-points): 40 s on 4 vCPUs (AMD EPYC).", "Together these used 8.5 vCPU-minutes."]}}